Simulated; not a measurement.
{"formula": "CaCu4Al2", "space_group": "I4/mmm", "property": "Bader charges", "method": {"name": "r²SCAN, with Bader's analysis of the density", "program": "our DFT code", "known_error": "In our tests on over 100 crystals, our DFT code's and VASP's mean charges of an element differed by 0.01 e in the median, and by about 0.3 e at most, in perchlorates, where our DFT code's match a calculation with all the electrons."}, "notes": ["A Bader charge is not an oxidation state: in a salt it's usually smaller, and in an alloy it also counts how the atoms share the space.", "Our own script averages the atoms' charges, and gives any maximum of the density on a bond between two like atoms of a non-metal or metalloid to those atoms.", "Electrons between the atoms, as in an electride, count as an atom's unless the density has a maximum there."], "structure": {"cell": {"a": 6.352, "c": 5.164}, "sites": [["Ca", "2a", 0, 0, 0], ["Cu", "8h", 0.309, 0.309, 0], ["Al", "4d", 0, 0.5, 0.25]], "relaxed_in": "r²SCAN", "starting_structure": "a calculated one from the Alexandria database"}, "values": {"mean_charges_e": {"Ca": 1.34, "Cu": -0.82, "Al": 0.97}, "mean_basin_volumes_Å3": {"Ca": 12.4, "Cu": 17.4, "Al": 11.1}}, "ground_state": {"method": "r²SCAN", "program": "our DFT code", "energy_above_hull_meV_per_atom": 30, "magnetic_order": "none"}, "run_times": {"this_property": ["Our DFT code, r²SCAN single point with Bader charges (7 atoms, 864 k-points): 18 s on 4 vCPUs (AMD EPYC)."]}}